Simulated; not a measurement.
{"formula": "GaAl(PO4)2", "space_group": "C2", "property": "electric field gradients and quadrupole couplings", "method": {"name": "r²SCAN", "program": "dft", "known_error": "In our tests on 74 crystals, 83 quadrupole couplings of various elements lay typically 10% from the measured ones, and within 25% four times in five, though small ones can be far off."}, "notes": ["The gradients are for atoms at rest. Vzz is the tensor's principal value of largest size. A coupling is the size of eQVzz/h, for the isotope's tabulated quadrupole moment Q (Stone, IAEA, INDC(NDS)-0833, 2021). A site's number counts its element's sites in the structure's order.", "The remaining notes are on the crystal's structure and ground state.", "The gap in r²SCAN is typically 20 to 30% too narrow, by our tests."], "caution": "Some of these results are doubtful; see the notes after them.", "structure": {"cell": {"a": 7.044, "b": 7.028, "c": 6.911, "beta": 90.53}, "sites": [["Ga", "2a", 0, 0, 0], ["Al", "2b", 0, 0.6208, 0.5], ["P", "4c", 0.1871, 0.3086, 0.7498], ["O", "4c", 0.0551, 0.1387, 0.7855], ["O", "4c", 0.0682, 0.4833, 0.6981], ["O", "4c", 0.1836, 0.7655, 0.421], ["O", "4c", 0.1991, 0.8452, 0.0634]], "relaxed_in": "r²SCAN", "starting_structure": "a calculated one from the Materials Project"}, "values": {"sites": {"Ga": {"Vzz_1e21_V_per_m2": -0.83, "asymmetry": 0.43, "isotope": "69Ga", "quadrupole_coupling_size_MHz": 3.42, "highest_NQR_line_MHz": 1.76}, "Al": {"Vzz_1e21_V_per_m2": -0.55, "asymmetry": 0.69, "Vzz_axis": "at 47° to its shortest bond (to O)", "isotope": "27Al", "quadrupole_coupling_size_MHz": 1.95, "highest_NQR_line_MHz": 0.543}, "P": {"Vzz_1e21_V_per_m2": 0.53, "asymmetry": 0.86}, "O1": {"Vzz_1e21_V_per_m2": 11.4, "asymmetry": 0.36, "isotope": "17O", "quadrupole_coupling_size_MHz": 7.04, "highest_NQR_line_MHz": 2.06}, "O2": {"Vzz_1e21_V_per_m2": 10.3, "asymmetry": 0.11, "isotope": "17O", "quadrupole_coupling_size_MHz": 6.37, "highest_NQR_line_MHz": 1.91}, "O3": {"Vzz_1e21_V_per_m2": 10.4, "asymmetry": 0.1, "isotope": "17O", "quadrupole_coupling_size_MHz": 6.46, "highest_NQR_line_MHz": 1.93}, "O4": {"Vzz_1e21_V_per_m2": 11.2, "asymmetry": 0.39, "isotope": "17O", "quadrupole_coupling_size_MHz": 6.96, "highest_NQR_line_MHz": 2.03}}}, "ground_state": {"method": "r²SCAN", "program": "dft", "energy_above_hull_meV_per_atom": 8, "magnetic_order": "none"}, "notes_on_the_results": {"notes": ["By Löwdin's projections, Al's p orbital along the axis of Vzz holds 0.36 electrons, and the two across it 0.36 each on average. These counts move charge from anions to cations, so they compare only between sites with like neighbours, and to about 0.03 electron. In our tests an imbalance of under 0.2 electron followed the gradient poorly.", "Where the asymmetry is near 1, Vzz's sign and axis say little."]}, "run_times": {"this_property": ["r²SCAN single point with electric field gradients (12 atoms, 216 k-points): 18 s on 4 vCPUs (AMD EPYC).", "r²SCAN single point (12 atoms, 216 k-points): 28 s on 4 vCPUs (AMD EPYC).", "Together these used 3.1 vCPU-minutes."]}}